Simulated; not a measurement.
{"material": "La(111) on AlF₃(11−20) (rhombohedral trifluoride structure)", "family": "metal films on ceramics with which they would react", "design": {"metal": "La(111)", "substrate": "AlF3(11-20)"}, "interface": "La(111) on AlF₃(11−20) (rhombohedral trifluoride structure)", "metal_structure": "fcc", "model": "A clean film on a clean face, at 0 K. It is strained to a common cell with at least six of its atoms to a layer, and never to a smaller one or a multiple of that, even where the two lattices match, so it usually meets the face at many different sites. The work of adhesion is the work to part them, or twice the metal's surface energy if that is less. The contact angle follows from it by the Young–Dupré equation.", "method": "r²SCAN+rVV10 with PAW at 450 eV, in the DFT code. The learned potential PET-MAD searched for the face's reconstruction and the film's placing, and DFT relaxed the lowest that it found, with the ceramic's lower half held and the film's outer layers rigid. There is no dipole correction. Each material's crystal and surface energy, and an insulator's band edges, were calculated once beforehand, and aren't among this design's timed runs.", "check_against_measurements": {"summary": "This method failed its check. On 45 pairs that would react, changes in the work of adhesion were 1.3 J/m² from those of liquid drops, mostly read at second hand, where 0.45 was allowed and predicting none gives 0.94. Under half of the large changes had the right sign. The drops' works were divided by 0.78, for temperature. A real drop lies on the products of its reaction, while this film lies on the unreacted crystal. The angle was not scored, and the height and any barrier are unchecked.", "properties": {}}, "known_limit": "The work to part is the strained film's, while the metal's surface energy is the unstrained one. The contact angle, the cap on the work of adhesion and any interface energy therefore mix the two, and may be biased where the strain changes the film's area by over 5%, as it does in this cell. The size of that bias wasn't calculated.", "work_of_adhesion_J_per_m2": 0.89, "work_to_part_J_per_m2": 0.89, "work_to_part_before_sides_relax_J_per_m2": 2.07, "work_to_part_by_PET_MAD_J_per_m2": 0.78, "given_back_as_sides_relax_J_per_m2": {"film": 0.11, "ceramic": 1.07}, "contact_angle_degrees": 88, "metal_surface_energy_J_per_m2": 0.85, "ceramic_surface_energy_mean_of_both_faces_J_per_m2": 1.27, "first_layer_above_highest_ceramic_atom_angstrom": 1.56, "first_layer_to_nearest_ceramic_atom": {"La–F": {"least_angstrom": 2.35, "mean_angstrom": 2.58, "film_atoms": 11, "film_atoms_near_the_least": 8, "near_means_within_angstrom": 0.35}, "La–Al": {"least_angstrom": 3.19, "mean_angstrom": 3.52, "film_atoms": 11, "film_atoms_near_the_least": 6, "near_means_within_angstrom": 0.35}}, "in_the_top_angstrom_of_a_cell_of_the_bare_face": "3 F", "area_angstrom2": 138.5, "film_principal_strains": [0.0401, 0.022], "angle_as_laid_between_film_shortest_in_plane_bond_and_face_shortest_repeat_degrees": 19.4, "k_mesh": [3, 2, 1], "electron_barrier_with_HSE06_edges_eV": 2.42, "ceramic_HSE06_gap_on_its_mesh_eV": 10.71, "barrier_range_over_the_middle_atoms_eV": 1.54, "barrier_definition": "The bulk's HSE06 conduction edge, lined up on the electrostatic potential at the slab's middle atoms, less the slab's r²SCAN+rVV10 Fermi level. The range is the span of those atoms' line-ups. That span is between single sites of a thin, relaxed slab, and isn't the mean's error. In 173 test designs the innermost atoms alone moved the mean by at most about 0.25 eV.", "bulk_HSE06_and_r2SCAN_edges_seconds_on_16_CPUs": 45, "crystals": ["AlF₃ is indexed in R-3c, with a = 4.802 Å, c = 12.491 Å, as DFT relaxed it. It started from the Crystallography Open Database's entry 1000467, which PET-MAD relaxed first."], "structure_relaxed_by_PET_MAD": {"cell_angstrom": [[0.568, 9.988, 0.0], [-13.867, 0.0, 0.0], [0.0, 0.0, 31.375]], "elements": ["F", "F", "F", "F", "F", "F", "F", "F", "F", "F", "F", "F", "Al", "Al", "Al", "Al", "Al", "Al", "Al", "Al", "F", "F", "F", "F", "F", "F", "F", "F", "F", "F", "F", "F", "F", "F", "F", "F", "F", "F", "F", "F", "F", "F", "F", "F", "Al", "Al", "Al", "Al", "Al", "Al", "Al", "Al", "F", "F", "F", "F", "F", "F", "F", "F", "F", "F", "F", "F", "F", "F", "F", "F", "F", "F", "F", "F", "F", "F", "F", "F", "Al", "Al", "Al", "Al", "Al", "Al", "Al", "Al", "F", "F", "F", "F", "F", "F", "F", "F", "F", "F", "F", "F", "F", "F", "F", "F", "F", "F", "F", "F", "F", "F", "F", "F", "Al", "Al", "Al", "Al", "Al", "Al", "Al", "Al", "F", "F", "F", "F", "F", "F", "F", "F", "F", "F", "F", "F", "La", "La", "La", "La", "La", "La", "La", "La", "La", "La", "La", "La", "La", "La", "La", "La", "La", "La", "La", "La", "La", "La", "La", "La", "La", "La", "La", "La", "La", "La", "La", "La", "La", "La", "La", "La", "La", "La", "La", "La", "La", "La", "La", "La"], "positions_angstrom": [[-3.936, 0.872, 5.5], [-10.87, 0.872, 5.5], [-3.652, 5.867, 5.5], [-10.586, 5.867, 5.5], [-6.182, 4.122, 5.5], [-13.116, 4.122, 5.5], [-5.899, 9.116, 5.5], [-12.832, 9.116, 5.5], [-1.734, 0.0, 6.392], [-8.668, 0.0, 6.392], [-1.45, 4.994, 6.392], [-8.384, 4.994, 6.392], [-13.287, 9.931, 6.85], [-6.354, 9.931, 6.85], [-13.571, 4.937, 6.85], [-6.637, 4.937, 6.85], [-3.481, 0.057, 6.85], [-10.415, 0.057, 6.85], [-3.197, 5.051, 6.85], [-10.131, 5.051, 6.85], [-4.633, 9.988, 7.476], [-11.567, 9.988, 7.476], [-4.917, 4.994, 7.476], [-11.851, 4.994, 7.476], [-0.208, 1.531, 7.646], [-7.142, 1.531, 7.646], [0.076, 6.525, 7.646], [-6.858, 6.525, 7.646], [-2.976, 3.464, 7.646], [-9.909, 3.464, 7.646], [-2.692, 8.458, 7.646], [-9.626, 8.458, 7.646], [-0.15, 3.963, 8.249], [-7.084, 3.963, 8.249], [0.134, 8.958, 8.249], [-6.8, 8.958, 8.249], [-3.035, 1.031, 8.248], [-9.968, 1.031, 8.248], [-2.751, 6.025, 8.248], [-9.685, 6.025, 8.248], [-5.059, 2.497, 8.707], [-11.992, 2.497, 8.707], [-4.775, 7.491, 8.707], [-11.709, 7.491, 8.707], [-3.332, 2.525, 9.167], [-10.266, 2.525, 9.167], [-3.048, 7.519, 9.167], [-9.982, 7.519, 9.167], [-13.719, 2.47, 9.167], [-6.786, 2.47, 9.167], [-13.436, 7.464, 9.167], [-6.502, 7.464, 9.167], [-1.592, 2.497, 9.636], [-8.526, 2.497, 9.636], [-1.308, 7.491, 9.636], [-8.242, 7.491, 9.636], [-6.526, 0.996, 10.129], [-13.46, 0.996, 10.129], [-6.243, 5.99, 10.129], [-13.176, 5.99, 10.129], [-3.591, 3.998, 10.129], [-10.524, 3.998, 10.129], [-3.307, 8.993, 10.129], [-10.241, 8.993, 10.129], [-3.711, 1.532, 10.68], [-10.648, 1.53, 10.682], [-3.447, 6.523, 10.64], [-10.396, 6.556, 10.641], [-6.387, 3.449, 10.644], [-13.359, 3.482, 10.678], [-6.137, 8.486, 10.676], [-12.992, 8.426, 10.607], [-1.176, 9.984, 10.981], [-8.108, 10.023, 11.16], [-1.454, 5.005, 11.192], [-8.384, 5.008, 11.078], [-13.325, 9.903, 11.489], [-6.355, 10.038, 11.59], [-13.568, 5.032, 11.578], [-6.656, 4.931, 11.551], [-3.459, -0.038, 11.535], [-10.425, -0.022, 11.566], [-3.205, 5.043, 11.579], [-10.116, 5.078, 11.535], [-5.18, 0.011, 12.078], [-12.172, 0.011, 12.048], [-4.935, 4.998, 12.064], [-11.832, 4.98, 12.058], [-0.306, 1.407, 12.518], [-7.144, 1.546, 12.575], [0.047, 6.434, 12.678], [-7.018, 6.435, 12.522], [-2.897, 3.559, 12.668], [-9.741, 3.584, 12.513], [-2.664, 8.435, 12.5], [-9.6, 8.515, 12.59], [-0.034, 4.036, 13.118], [-6.996, 3.989, 13.097], [-0.018, 8.938, 12.868], [-6.809, 9.048, 13.089], [-2.92, 0.884, 13.018], [-10.033, 0.927, 13.121], [-2.893, 6.003, 13.1], [-9.792, 6.041, 13.068], [-4.924, 2.481, 13.602], [-11.927, 2.484, 13.251], [-4.886, 7.542, 13.535], [-11.794, 7.718, 13.392], [-3.198, 2.334, 13.889], [-10.199, 2.519, 13.767], [-3.136, 7.571, 14.049], [-10.168, 7.566, 14.083], [-13.631, 2.453, 13.756], [-6.685, 2.48, 14.184], [-13.458, 7.616, 14.071], [-6.632, 7.482, 13.826], [-1.45, 2.524, 14.436], [-8.586, 2.405, 14.504], [-1.379, 7.458, 14.544], [-8.305, 7.64, 14.504], [-3.428, 1.934, 15.558], [-10.689, 3.358, 15.224], [-3.339, 9.241, 14.77], [-10.257, 9.067, 15.141], [-6.507, 0.811, 14.867], [-13.106, 1.964, 15.331], [-6.341, 6.543, 15.249], [-13.363, 9.066, 15.164], [-10.361, 11.356, 17.32], [-8.395, 17.78, 17.083], [-7.554, 13.997, 17.009], [-14.066, 12.318, 17.384], [-12.493, 8.399, 17.249], [-11.16, 15.328, 16.632], [-17.952, 13.204, 17.432], [-16.486, 9.46, 17.119], [-14.865, 15.95, 16.954], [-20.302, 10.663, 17.172], [-18.333, 16.775, 17.351], [-9.424, 14.47, 19.557], [-8.483, 10.77, 19.768], [-6.692, 17.061, 19.7], [-13.132, 15.261, 19.748], [-12.168, 11.569, 20.198], [-10.496, 17.907, 19.918], [-16.858, 16.203, 20.003], [-15.886, 12.59, 19.818], [-14.332, 18.931, 19.725], [-19.601, 13.486, 20.056], [-18.548, 9.86, 20.086], [-7.422, 15.19, 22.855], [-6.368, 11.558, 22.855], [-5.314, 7.926, 22.855], [-11.153, 16.098, 22.855], [-10.099, 12.466, 22.855], [-9.044, 8.834, 22.855], [-14.883, 17.006, 22.855], [-13.829, 13.374, 22.855], [-12.775, 9.742, 22.855], [-17.56, 14.282, 22.855], [-16.505, 10.65, 22.855], [-8.504, 10.953, 25.875], [-6.882, 17.309, 25.875], [-5.828, 13.677, 25.875], [-12.234, 11.861, 25.875], [-11.18, 8.229, 25.875], [-9.558, 14.585, 25.875], [-15.965, 12.769, 25.875], [-14.91, 9.137, 25.875], [-13.288, 15.493, 25.875], [-18.641, 10.045, 25.875], [-17.019, 16.401, 25.875]]}, "structure_relaxed_by_DFT": {"cell_angstrom": [[0.568, 9.988, 0.0], [-13.867, 0.0, 0.0], [0.0, 0.0, 31.375]], "elements": ["F", "F", "F", "F", "F", "F", "F", "F", "F", "F", "F", "F", "Al", "Al", "Al", "Al", "Al", "Al", "Al", "Al", "F", "F", "F", "F", "F", "F", "F", "F", "F", "F", "F", "F", "F", "F", "F", "F", "F", "F", "F", "F", "F", "F", "F", "F", "Al", "Al", "Al", "Al", "Al", "Al", "Al", "Al", "F", "F", "F", "F", "F", "F", "F", "F", "F", "F", "F", "F", "F", "F", "F", "F", "F", "F", "F", "F", "F", "F", "F", "F", "Al", "Al", "Al", "Al", "Al", "Al", "Al", "Al", "F", "F", "F", "F", "F", "F", "F", "F", "F", "F", "F", "F", "F", "F", "F", "F", "F", "F", "F", "F", "F", "F", "F", "F", "Al", "Al", "Al", "Al", "Al", "Al", "Al", "Al", "F", "F", "F", "F", "F", "F", "F", "F", "F", "F", "F", "F", "La", "La", "La", "La", "La", "La", "La", "La", "La", "La", "La", "La", "La", "La", "La", "La", "La", "La", "La", "La", "La", "La", "La", "La", "La", "La", "La", "La", "La", "La", "La", "La", "La", "La", "La", "La", "La", "La", "La", "La", "La", "La", "La", "La"], "positions_angstrom": [[-3.936, 0.872, 5.5], [-10.87, 0.872, 5.5], [-3.652, 5.867, 5.5], [-10.586, 5.867, 5.5], [-6.182, 4.122, 5.5], [-13.116, 4.122, 5.5], [-5.899, 9.116, 5.5], [-12.832, 9.116, 5.5], [-1.734, 0.0, 6.392], [-8.668, 0.0, 6.392], [-1.45, 4.994, 6.392], [-8.384, 4.994, 6.392], [-13.287, 9.931, 6.85], [-6.354, 9.931, 6.85], [-13.571, 4.937, 6.85], [-6.637, 4.937, 6.85], [-3.481, 0.057, 6.85], [-10.415, 0.057, 6.85], [-3.197, 5.051, 6.85], [-10.131, 5.051, 6.85], [-4.633, 9.988, 7.476], [-11.567, 9.988, 7.476], [-4.917, 4.994, 7.476], [-11.851, 4.994, 7.476], [-0.208, 1.531, 7.646], [-7.142, 1.531, 7.646], [0.076, 6.525, 7.646], [-6.858, 6.525, 7.646], [-2.976, 3.464, 7.646], [-9.909, 3.464, 7.646], [-2.692, 8.458, 7.646], [-9.626, 8.458, 7.646], [-0.15, 3.963, 8.249], [-7.084, 3.963, 8.249], [0.134, 8.958, 8.249], [-6.8, 8.958, 8.249], [-3.035, 1.031, 8.248], [-9.968, 1.031, 8.248], [-2.751, 6.025, 8.248], [-9.685, 6.025, 8.248], [-5.059, 2.497, 8.707], [-11.992, 2.497, 8.707], [-4.775, 7.491, 8.707], [-11.709, 7.491, 8.707], [-3.332, 2.525, 9.167], [-10.266, 2.525, 9.167], [-3.048, 7.519, 9.167], [-9.982, 7.519, 9.167], [-13.719, 2.47, 9.167], [-6.786, 2.47, 9.167], [-13.436, 7.464, 9.167], [-6.502, 7.464, 9.167], [-1.592, 2.497, 9.636], [-8.526, 2.497, 9.636], [-1.308, 7.491, 9.636], [-8.242, 7.491, 9.636], [-6.526, 0.996, 10.129], [-13.46, 0.996, 10.129], [-6.243, 5.99, 10.129], [-13.176, 5.99, 10.129], [-3.591, 3.998, 10.129], [-10.524, 3.998, 10.129], [-3.307, 8.993, 10.129], [-10.241, 8.993, 10.129], [-3.723, 1.506, 10.626], [-10.63, 1.506, 10.651], [-3.459, 6.505, 10.606], [-10.392, 6.54, 10.605], [-6.387, 3.464, 10.609], [-13.333, 3.504, 10.601], [-6.126, 8.493, 10.627], [-13.025, 8.489, 10.584], [-1.164, 10.023, 11.025], [-8.107, 9.995, 11.132], [-1.464, 5.033, 11.083], [-8.388, 4.996, 11.034], [-13.316, 9.972, 11.593], [-6.354, 10.022, 11.6], [-13.591, 5.009, 11.582], [-6.664, 4.924, 11.572], [-3.451, -0.04, 11.567], [-10.415, -0.049, 11.596], [-3.189, 5.022, 11.584], [-10.112, 5.086, 11.558], [-5.186, 0.002, 12.05], [-12.14, -0.009, 12.037], [-4.931, 4.993, 12.032], [-11.836, 4.994, 12.033], [-0.155, 1.446, 12.664], [-7.144, 1.545, 12.519], [0.03, 6.43, 12.633], [-7.051, 6.438, 12.476], [-2.86, 3.533, 12.6], [-9.716, 3.607, 12.518], [-2.686, 8.421, 12.482], [-9.605, 8.507, 12.626], [-0.162, 3.964, 12.951], [-6.998, 3.975, 13.061], [0.008, 8.902, 12.88], [-6.806, 8.999, 13.022], [-2.957, 0.924, 12.985], [-10.031, 0.933, 13.089], [-2.861, 5.991, 13.044], [-9.76, 6.057, 13.025], [-4.926, 2.502, 13.459], [-11.873, 2.637, 13.286], [-4.919, 7.494, 13.434], [-11.785, 7.701, 13.412], [-3.216, 2.378, 13.908], [-10.168, 2.514, 13.751], [-3.194, 7.502, 14.026], [-10.174, 7.53, 14.167], [-13.566, 2.618, 14.028], [-6.631, 2.436, 14.134], [-13.462, 7.548, 14.089], [-6.645, 7.438, 13.819], [-1.506, 2.391, 14.484], [-8.524, 2.395, 14.416], [-1.419, 7.45, 14.482], [-8.247, 7.713, 14.53], [-3.59, 1.612, 15.436], [-10.604, 3.028, 15.349], [-3.428, 9.109, 14.724], [-10.268, 9.1, 15.172], [-6.441, 0.731, 14.705], [-12.964, 1.376, 15.165], [-6.371, 6.303, 15.091], [-13.482, 8.982, 15.206], [-10.231, 10.978, 17.047], [-8.45, 17.486, 17.143], [-7.363, 13.907, 17.04], [-13.744, 12.146, 17.176], [-12.596, 8.213, 17.247], [-11.219, 15.011, 16.486], [-17.698, 13.057, 17.291], [-16.39, 9.366, 16.922], [-14.7, 15.627, 16.504], [-20.12, 10.484, 17.031], [-18.295, 16.53, 17.122], [-9.138, 15.189, 19.759], [-8.041, 11.708, 19.974], [-6.308, 18.04, 19.82], [-12.816, 16.086, 19.851], [-11.626, 12.602, 19.926], [-9.967, 18.93, 20.124], [-16.403, 17.024, 19.815], [-15.468, 13.562, 19.951], [-13.875, 19.858, 19.946], [-19.218, 14.412, 20.075], [-18.067, 10.667, 19.992], [-6.939, 16.01, 22.977], [-5.885, 12.378, 22.977], [-4.83, 8.746, 22.977], [-10.67, 16.918, 22.977], [-9.615, 13.286, 22.977], [-8.561, 9.654, 22.977], [-14.4, 17.827, 22.977], [-13.346, 14.194, 22.977], [-12.291, 10.562, 22.977], [-17.076, 15.102, 22.977], [-16.022, 11.47, 22.977], [-8.02, 11.773, 25.997], [-6.398, 18.129, 25.997], [-5.344, 14.497, 25.997], [-11.751, 12.681, 25.997], [-10.696, 9.049, 25.997], [-9.074, 15.405, 25.997], [-15.481, 13.589, 25.997], [-14.427, 9.957, 25.997], [-12.805, 16.313, 25.997], [-18.157, 10.865, 25.997], [-16.535, 17.221, 25.997]]}, "notes_on_the_results": {"warnings": ["By PET-MAD's energies of known phases, these two would react, by 0.63 eV an atom. This is their contact before any new phase has grown."]}, "run_times": ["search of a film's placings with PET-MAD (172 atoms): 357 s on 16 vCPUs (AMD EPYC).", "r²SCAN+rVV10 relaxation of a slab, 6 runs (44 to 172 atoms): 82 to 3,590 s each on 16 vCPUs (AMD EPYC, Intel Xeon).", "r²SCAN+rVV10 levels of a slab (172 atoms): 113 s on 16 vCPUs (AMD EPYC)."]}